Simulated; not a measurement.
{"film": "amorphous In–Ga–Zn oxide (In:Ga:Zn = 4:2:3)", "defect": "one added F", "series": "Added F atoms in amorphous In–Ga–Zn oxide (In:Ga:Zn = 4:2:3), from site to site", "method": "Plane-wave PAW DFT in our DFT code, at the one k-point (¼, ¼, ¼) and at the film's own fixed lattice. r²SCAN found the structures, with the middle of a smooth cutoff at 330 eV in the searches and then at 540 eV. HSE06, DD-PBE0 and HISS are single points at those structures, at 510 eV. DD-PBE0 has 1/ε∞ = 0.267 of exact exchange, by the film's calculated ε∞, and HISS is a double range-separated hybrid. An even number of electrons was relaxed without spin, and then tested for a lower magnetic state in r²SCAN, but not in the hybrids. \"HSE06, relaxed\" is no single point, but has each structure converged again in HSE06. At each charge DFT relaxed starting structures about the site. Where a first round of those gave a form of the wanted sort, with an even number of electrons, a learned potential proposed more. The lowest form of that sort was taken, which needn't be the lowest in the cell. Where hops were searched, it then settled, step by step, into any lower minimum that it reaches with its charge kept, either over less than 0.2 eV or, if that minimum is no hop away, by a way no higher than its lowest hop. The film wasn't annealed about it. Only the ion F⁻ was searched, between the film's atoms or in the place of an O that it pushes out. The first starts lay within about 3.5 Å of the chosen O, and were followed wherever they relaxed to. A formation energy has the Fermi level at the same method's conduction edge, counts F from ½F₂ at rest, and has Kumagai and Oba's correction for a charge's images. The edges are from a 2×2×2 mesh through Γ. Electrons that spread over more than a quarter of the atoms are the band's, and give no value. Atoms' charges and spins, lengths and harmonic wavenumbers are r²SCAN's, the last with all but the defect's own atoms held. A free energy adds the ideal gases, those atoms' modes and an O₂'s spin states, less the chosen O's three modes for each O of the film that those atoms include or replace, and no other change in the film's vibrations or edges. To see whether the glass itself had relaxed, each of r²SCAN's forms was undone and relaxed, which can miss a gain. A form one hop away wasn't, and may include one. It's the end of a hop that was recorded, and others may end lower. In, Ga and Zn count as bonded to O, F or N within 2.65, 2.35 and 2.5 Å, and to Cl within 0.35 more. Two anions are bonded within 2.1 Å, or 2.3 with Cl. A metal's count of O leaves out an added O₂. Its bond to O is broken or made if it passes that length by 0.15 Å on both sides. Coordinates are in Å from the middle of the defect's anions, or from the O that has most of a lone hole, as are a form's distances to the chosen site and to other forms. The film's change leaves out any atom that is added or taken out, with its bonds.", "film's_making": "The film is modelled by 6 cubic, periodic and stoichiometric cells of 168 atoms, with no surface and no hydrogen of their own. A learned potential cooled each from a melt, at 10 K/ps from 1,900 to 700 K, at no pressure. 2 more of this film's cells were dropped for beginning to crystallise. r²SCAN relaxed the cells to zero pressure, though a cube keeps a shear stress of about 1 GPa, and aged them: it put a vacancy (neutral, and +2) or a proton at each O, or a hydride beside each metal atom, relaxed, undid that and relaxed again, and kept any form that was over 0.04 eV lower with no O–O or metal–metal bond. A wider search can still find lower ones. A sputtered or ALD film isn't made so, and its structure may differ.", "known_errors": "At 30 sites of ten such defects in three compositions, r²SCAN's search was repeated with up to twice the starts and other random shakes. Of their 55 forms, 51 kept their energy within 0.05 eV. The other four differed by 0.3 to 0.5 eV (20 to 35% of r²SCAN's mean gap), two each way, so a search can miss a lower form. In cells four times as large, relaxed again in r²SCAN at the lower cutoff and with no new search, 55 formation energies moved by 0.13 eV, and 39 levels by 0.12 (root mean squares; both about 9% of that gap). Those of charged added O, of two holes and of two trapped electrons moved by up to 0.5. At the same structures, 16 r²SCAN levels differed in VASP by 0.04 eV, and 47 formation energies by 0.08 (root mean squares; 3 and 6% of that gap).", "lab_check": "No energy or level of this defect in an amorphous film was compared with a measurement, so those and their trends with composition are unchecked. In crystals, the enthalpies of making ZnF₂ and GaF₃ from their metals' oxides and F₂, with O₂ given off, were compared with measured ones, at 298 K and with r²SCAN's harmonic modes. HSE06's were 2.5% off (0.05 eV for each F; a root mean square), within our bar of 0.2 eV, r²SCAN's and DD-PBE0's 3%, and HISS's 6%. HSE06's gap of amorphous InGaZnO₄ is 21% under measured ones, and DD-PBE0's and HISS's are 8 to 9% over.", "cell": {"atoms": "In32 Ga16 Zn24 O96", "side_Å": 12.83, "film's_density_g/cm³": 6.04}, "site": "cell 1, site 121, an O that was chosen at random, apart from its cell's others", "cell's_gap_eV": {"r²SCAN": 1.17, "HSE06": 2.24, "DD-PBE0": 3.1, "HISS": 3.19, "HSE06, relaxed": 2.29}, "calculated_static_permittivity_in_the_correction": 13.1, "charges": [{"charge": "−1", "starting_structures": "45", "it_is": "a fluoride ion", "its_anions": [{"atom": "F", "its_metals_(and_how_many_O_each_has)": "In at 2.23 Å (5 O), In at 2.25 Å (6 O), Zn at 2.49 Å (4 O)", "Bader_charge_e": -0.81}], "from_the_chosen_site_Å": 5.67, "film's_change": {"furthest_move": "O by 0.77 Å", "move_over_0.5_Å": "1 O and 2 Zn", "bonds_broken": "2 Zn–O", "bonds_made": "1 In–O and 2 Zn–O"}, "atoms_within_3.5_Å_xyz": "F 0.00 0.00 0.00; In 1.65 -1.50 0.16; In -0.78 1.22 -1.71; Zn -1.70 1.07 1.47; O 1.55 1.39 1.37; O -2.14 -0.27 -1.26; In -1.86 -1.94 0.03; O 0.08 -2.68 -0.42; O -1.03 2.55 0.26; O 2.04 -0.70 -1.78; O 1.06 -1.41 2.23; O 1.12 2.29 -1.38; O -2.04 -0.84 1.95; Ga 0.80 0.32 2.93; Ga 0.75 2.99 0.57; In 2.86 1.29 -0.58; O -0.54 -0.19 -3.40", "its_own_atoms'_wavenumbers_cm⁻¹": [361, 289, 190], "formation_energy_eV": {"r²SCAN": -2.5, "HSE06": -2.39, "DD-PBE0": -2.8, "HISS": -3.06, "HSE06, relaxed": -2.42}, "of_which_the_images'_correction_in_r²SCAN_eV": 0.1, "to_add_for_a_free_energy_eV": {"against": "1 bar of F₂", "100 °C": 0.32}}], "note_on_the_runs": "A run of rough relaxations has up to four, with the time of all and the steps of the longest.", "run_times": ["rough r²SCAN relaxations of a search, in our DFT code, 13 runs (168 to 169 atoms): 75 to 1,436 s each on 4 vCPUs (AMD EPYC, Intel Xeon).", "relaxations with a learned potential, and not DFT (169 atoms): 6 s on one shared H100.", "r²SCAN relaxation and single point, in our DFT code, 2 runs (168 to 169 atoms): 240 to 609 s each on 8 vCPUs (Intel Xeon).", "single points in HSE06, DD-PBE0, HISS, with the search for lower states, in our DFT code (169 atoms): 42 s on one H100.", "HSE06 relaxation and single point, in our DFT code (169 atoms): 24 s on one H100.", "r²SCAN force constants by finite differences, in our DFT code, 2 runs (168 to 169 atoms): 254 to 347 s each on 8 vCPUs (AMD EPYC, Intel Xeon).", "the molecule F₂ in each method, with its modes, in our DFT code (2 atoms): 270 s on 8 vCPUs (AMD EPYC).", "rough r²SCAN relaxations of a search, in our DFT code (168 atoms): 52 s on 8 vCPUs (AMD EPYC).", "r²SCAN relaxation and single point, in our DFT code (168 atoms): 16 s on one H200.", "single points in HSE06, DD-PBE0, HISS, with the search for lower states, in our DFT code (168 atoms): 43 s on one H200.", "HSE06 relaxation and single point, in our DFT code (168 atoms): 34 s on one H200.", "single points in r²SCAN, HSE06, DD-PBE0, HISS, with the search for lower states, in our DFT code (168 atoms): 123 s on one H200.", "single points in HSE06, with the search for lower states, in our DFT code (168 atoms): 40 s on one H200."]}